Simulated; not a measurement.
{"formula": "LaTi2Al20", "space_group": "Fd-3m", "property": "relaxed structure and ground state", "method": {"name": "r²SCAN", "program": "dft", "in_general": "The crystal is relaxed with density functional theory in a plane-wave PAW code, using r²SCAN, a meta-GGA functional, with spin. DFT starts from a learned potential's guess (PET-MAD or PET-OMat) where that lies near the starting structure, and from the starting structure too where the guess goes far. A few collinear magnetic orders are tried wherever a moment survives, and the relaxation keeps the starting symmetry unless such an order lowers it. All this is at 0 K, for perfectly ordered crystals, without zero-point energy, spin–orbit coupling, a Hubbard U or long-range dispersion forces."}, "structure": {"origin_choice": 2, "cell": {"a": 14.653}, "sites": [["La", "8a", 0.125, 0.125, 0.125], ["Ti", "16d", 0.5, 0.5, 0.5], ["Al", "16c", 0, 0, 0], ["Al", "48f", 0.4873, 0.125, 0.125], ["Al", "96g", 0.0589, 0.0589, 0.3262]], "relaxed_in": "r²SCAN", "starting_structure": "a measured one from the Crystallography Open Database", "before_relaxation": {"space_group": "Fd-3m", "origin_choice": 2, "cell": {"a": 14.771}, "sites": [["La", "8a", 0.125, 0.125, 0.125], ["Ti", "16d", 0.5, 0.5, 0.5], ["Al", "16c", 0, 0, 0], ["Al", "48f", 0.4871, 0.125, 0.125], ["Al", "96g", 0.0591, 0.0591, 0.3256]]}}, "values": {"volume_Å3_per_atom": 17.1, "density_g_per_cm3": 3.27, "formation_energy_eV_per_atom": -0.247, "cohesive_energy_eV_per_atom": 3.95, "band_gap_eV": 0.0, "magnetic_order": "none"}, "measured": ["Measured at 298 K: a = 14.771 Å (Kangas et al., Journal of Solid State Chemistry, 2012; COD 1562862). The relaxed volume is 2.4% smaller. In the measured cell, the relaxed fractional coordinates put every atom within 0.01 Å of its measured place."], "notes_on_the_results": {"notes": ["Relaxed LaTi₂Al₂₀: space group Fd-3m, 46 atoms in the primitive cell, 17.10 Å³ per atom, 3.27 g/cm³", "Neighbours: La has 16 Al (4 at 3.17 and 12 at 3.25 Å). Ti has 12 Al (6 at 2.60 and 6 at 2.82 Å) [icosahedron]. Al1 has 12 Al at 3.14 Å and 2 La at 3.17 Å. Al2 has 2 Ti at 2.60 Å and 10 Al (2 at 2.73, 4 at 2.85 and 4 at 2.87 Å). Al3 has 10 Al at 2.73 to 3.14 Å, 1 Ti at 2.82 Å and 1 La at 3.25 Å.", "Formation energy: −0.247 eV per atom, from double hcp La (space group P6_3/mmc), ω-Ti (space group P6/mmm, lower in r²SCAN than its usual form) and fcc Al (space group Fm-3m).", "Magnetism: no moments survive from a start with parallel spins.", "Band gap (r²SCAN): none, so it is a metal. The density of states at the Fermi level, averaged over about 0.1 eV, is 0.31 per eV per atom."]}, "run_times": {"this_calculation": ["The learned potential PET-MAD, first guess at the structure, which DFT may not use (46 atoms): 7 s on 4 vCPUs (AMD EPYC).", "r²SCAN single point (46 atoms, 16 k-points, spin-polarised): 18 s on 4 vCPUs (AMD EPYC).", "r²SCAN single point, 3 runs (46 atoms): from 5 s (4×4×4 k-mesh, light settings) to 11 s (4×4×4 k-mesh, spin-polarised, light settings) on 16 vCPUs (AMD EPYC), summing to 25 s.", "r²SCAN relaxation (46 atoms, 4×4×4 k-mesh, 4 steps): 13 s on 16 vCPUs (AMD EPYC).", "r²SCAN single point with band energies (46 atoms, 4×4×4 k-mesh, bands at 32 k-points): 21 s on 16 vCPUs (Intel Xeon).", "Together these used 17 vCPU-minutes."]}}